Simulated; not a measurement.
{"material": "amorphous Al₇₇Si₂₃ oxynitride with 50% N", "nominal_atomic_percent": {"Al": 33.6, "N": 28.18, "O": 28.18, "Si": 10.03}, "how_its_cells_were_made": "The learned potential PET-MAD-S 1.6 cooled 6 melts of about 102 atoms (starting temperature 3600 to 4200 K) at 79 to 93 K/ps, with its pressure corrected to DFT's, to 45% of their starting temperature, and then to 300 K in a few ps. VASP, in r²SCAN+rVV10 without spin, then relaxed each glass's atoms and volume at 0 K. Springs kept the hot anions from pairing. So fast a quench leaves more disorder than a real glass has, and the composition may really crystallise or unmix.", "cell": "Number 2 of 6. One cell's values scatter about the glass's.", "atoms_in_the_cell": {"Al": 34, "N": 28, "O": 29, "Si": 10}, "structure": {"method": "A learned potential's quench, last relaxed in r²SCAN+rVV10 by our DFT code.", "cubic_cell_side_angstrom": 10.284, "positions_angstrom": {"Al": [[2.92, 9.08, 0.39], [1.57, 10.2, 7.78], [6.44, 5.57, 3.35], [10.07, 1.1, 0.84], [6.12, 0.64, 3.03], [2.24, 2.42, 2.65], [7.47, 1.82, 0.38], [2.91, 9.93, 3.24], [0.88, 0.61, 5.15], [3.72, 1.77, 7.31], [8.63, 2.8, 3.41], [5.71, 4.06, 6.06], [7.81, 8.93, 8.54], [1.91, 6.66, 1.73], [9.26, 6.19, 2.4], [7.95, 4.17, 9.01], [4.97, 3.16, 9.1], [1.99, 2.21, 9.77], [0.23, 4.48, 4.29], [4.2, 5.21, 7.94], [6.94, 6.51, 7.73], [10.06, 5.96, 10.01], [4.38, 0.94, 0.54], [9.58, 6.4, 7.04], [0.13, 3.9, 1.16], [9.52, 0.84, 8.2], [6.68, 1.44, 7.47], [4.47, 7.28, 2.44], [4.51, 9.04, 7.82], [3.51, 4.54, 3.58], [9.09, 10.03, 3.2], [7.22, 8.16, 4.02], [4.68, 6.79, 5.48], [1.97, 7.35, 8.68]], "N": [[6.0, 8.14, 8.55], [5.53, 7.08, 0.96], [9.91, 9.73, 1.6], [7.96, 0.12, 7.41], [8.33, 7.73, 7.11], [9.0, 3.78, 4.92], [5.06, 0.47, 6.95], [5.59, 5.81, 6.75], [5.54, 7.16, 3.89], [3.97, 3.0, 2.62], [6.26, 4.54, 1.77], [3.76, 1.76, 9.33], [4.56, 4.82, 9.69], [1.14, 2.39, 1.12], [4.46, 3.43, 7.24], [8.4, 4.98, 7.39], [0.1, 9.92, 6.69], [2.79, 6.26, 7.51], [0.54, 6.51, 5.57], [9.12, 7.05, 0.82], [2.79, 9.07, 8.58], [9.56, 4.42, 2.64], [2.0, 1.48, 6.67], [4.66, 10.24, 3.93], [5.89, 1.53, 1.34], [9.17, 8.68, 4.59], [6.78, 2.65, 9.09], [9.71, 2.5, 7.31]], "O": [[7.93, 6.56, 3.48], [9.61, 1.16, 4.13], [2.05, 7.55, 0.18], [1.08, 5.37, 0.81], [8.86, 1.2, 9.81], [7.02, 5.66, 9.48], [3.08, 8.37, 2.24], [7.35, 9.66, 2.93], [2.92, 0.34, 1.38], [0.93, 0.84, 9.18], [7.41, 9.11, 0.17], [1.66, 3.46, 8.61], [9.49, 9.01, 9.25], [8.66, 2.02, 1.75], [1.31, 4.2, 6.16], [0.34, 6.6, 8.49], [9.36, 4.3, 10.04], [4.33, 8.46, 6.09], [3.2, 5.76, 5.01], [4.75, 9.47, 0.2], [7.04, 2.84, 6.37], [1.8, 3.92, 3.63], [1.59, 9.07, 4.44], [6.73, 2.34, 3.5], [1.97, 1.08, 3.76], [5.39, 4.48, 4.35], [6.74, 9.24, 5.39], [3.37, 5.89, 2.4], [0.58, 7.03, 3.0]], "Si": [[9.14, 8.69, 0.52], [5.78, 5.48, 0.36], [5.61, 3.02, 2.33], [0.45, 7.87, 4.46], [5.94, 8.35, 10.25], [5.2, 9.78, 5.46], [2.0, 5.73, 6.16], [8.62, 3.51, 6.47], [1.07, 2.9, 7.21], [8.8, 9.23, 6.29]]}}, "density": {"method": "The volume that VASP's r²SCAN+rVV10 gave after the learned potential's quench.", "known_error": "It was 4% from the measured density (root mean square) in 45 oxide glasses and dense films.", "g_per_cm3": 3.14}, "thermal_conductivity": {"method": "Calculated by the harmonic theory of Allen and Feldman, in r²SCAN+rVV10 without spin, by our plane-wave PAW DFT code. That relaxed the cell's atoms again at its volume, to 0.003 eV/Å, and found its force constants by perturbation theory, at 500 eV and Γ. They were interpolated to 4×4×4 wavevectors, with the long-ranged forces of the Born charges. A mode's diffusivity sums its couplings to the others by the heat flux, and we gave that sum's delta function a Gaussian's standard deviation of 1.6 meV, which is four spacings of the lower half of the modes. The modes have Bose–Einstein statistics, and the structure is frozen at every temperature. Anharmonicity, the long free paths of sound waves, any electrons' heat and a film's interfaces are left out.", "known_error": "It usually reads low, and it failed its check on films. For about 55 bulk oxide glasses at room temperature, it gave a median 0.8 of the measured value, and 0.65 to 1.1 for eight in ten. About a quarter of those were measured as diffusivities, which we multiplied by our own heat capacities. For 19 oxide and nitride films the median was 0.8 too, but that range was 0.5 to 1.6, and it predicted the changes between one laboratory's films no better than assuming none. In–Zn and In–Ga–Zn oxides read 0.45 to 0.75, and no oxide of Hf or Zr could be checked. Other temperatures are nearly unchecked, and the cold values can be much lower still, as Si₃N₄'s was at 100 K.", "cautions": ["Some of these results are doubtful; see the notes after them."], "at_300_k_w_per_m_k": 1.5, "along_x_y_and_z_at_300_k_w_per_m_k": [1.47, 1.53, 1.5], "by_temperature_w_per_m_k": {"100 K": 0.555, "150 K": 0.895, "200 K": 1.16, "250 K": 1.35, "300 K": 1.5, "400 K": 1.69, "500 K": 1.8, "600 K": 1.87}, "notes_on_the_results": {"cautions": ["In this cell, halving or doubling the Gaussian changes the value at 100 K by 16%."]}}, "dielectric_response": {"method": "Perturbation theory in r²SCAN+rVV10 by our DFT code, on a shifted 2×2×2 mesh, with the ions' part from the harmonic modes at Γ. One soft mode can dominate that part in a cell.", "known_error": "These weren't themselves checked against measurements. In 356 oxide cells both constants were a median 2% above those of a method in VASP, whose static constant erred by about 25% against measured oxides. That one was 1.6 to 1.8 times too high for five of nine films with much La or Zr, and only 0.4 to 0.6 of the four highest measured constants, those of Nb₂O₅, SrTa₂O₆, LaLuO₃ and a bismuth borate.", "electronic_dielectric_constant": 3.53, "static_dielectric_constant": 9.23, "mean_born_charges_e": {"Al": 2.73, "N": -2.33, "O": -2.04, "Si": 3.17}}, "run_times": ["r²SCAN+rVV10 relaxation, perturbation theory with a field and Allen–Feldman sums in our DFT code (101 atoms): 215 s on 16 vCPUs (AMD EPYC)."]}